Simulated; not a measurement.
{"formula": "Ca2PdCu3P4", "space_group": "P-4m2", "property": "relaxed structure and formation energy", "method": {"name": "r²SCAN", "program": "dft", "known_error": "On compounds other than oxides and halides in our tests, it missed measured formation enthalpies by 0.06 eV per atom and volumes by 1.6% on average. Its competing phases and elements may have used any of our builds. Put on one zero, their energies agreed within 0.13 meV per atom in nine of ten, but about one magnetic run in fifty ended in another state."}, "notes": ["A learned potential took the relaxation's first steps, and DFT finished it. No distortion of lower symmetry was looked for, except any that an order of spins or orbitals brings, so the crystal may be unstable against one.", "The hull is built from a list of measured and predicted phases of these elements, in the same method. Most of those were relaxed by a learned potential and then loosely by DFT, which in a few left the potential's cell as it was.", "In our tests the cohesive energies of 22 transition metals missed by 0.4 eV per atom on average, and a compound carries its elements' errors in proportion.", "The states at the Fermi level are averaged over about 0.1 eV.", "A label such as Cu1 counts that element's sites, in the structure's order.", "Our list of phases has no other structure of this formula, so none was compared."], "values": {"formation_energy_eV_per_atom": -0.658, "energy_above_hull_meV_per_atom": 95, "cohesive_energy_eV_per_atom": 4.01, "band_gap_eV": 0.0, "states_at_fermi_level_per_eV_per_atom": 0.37, "unenhanced_sommerfeld_coefficient_mJ_per_K2_per_mol_of_atoms": 0.87, "density_g_per_cm3": 5.17, "volume_Å3_per_atom": 16.1, "magnetic_order": "none", "dimensions_of_bonding": 3, "is_polar": false, "nearest_neighbours_Å": {"Cu–P": 2.29, "Pd–P": 2.44, "Ca–P": 3.1}, "neighbours": {"Ca": "8 P (4 at 3.10 and 4 at 3.12 Å) and 6 Cu (4 at 3.12 and 2 at 3.19 Å)", "Pd": "4 P at 2.44 Å and 4 Cu at 2.90 Å [PdP₄ tetrahedron, angles 107 to 114°]", "Cu1": "4 P at 2.44 Å and 4 Pd at 2.90 Å [CuP₄ tetrahedron, angles 107 to 114°]", "Cu2": "5 P (1 at 2.29 and 4 at 2.37 Å) [distorted CuP₅ square pyramid]", "P1 and P2": "4 Cu at 2.37 Å and 4 Ca at 3.12 Å", "P3": "3 Cu (1 at 2.29 and 2 at 2.44 Å), 2 Pd at 2.44 Å and 4 Ca at 3.10 Å"}, "shortest_distances_of_other_pairs_Å": {"Ca–Pd": 3.19, "Cu–Cu": 3.74}, "lowest_mixture_of_other_formulas": [{"formula": "CaCuP", "space_group": "P6_3/mmc", "share_of_atoms": 0.458, "formation_energy_eV_per_atom": -0.997, "structure_is_from": "the Materials Project"}, {"formula": "CaCu4P2", "space_group": "P4_2/mnm", "share_of_atoms": 0.258, "formation_energy_eV_per_atom": -0.514, "structure_is_from": "the Materials Project"}, {"formula": "PdP2", "space_group": "C2/c", "share_of_atoms": 0.237, "formation_energy_eV_per_atom": -0.497, "structure_is_from": "the Materials Project"}, {"formula": "Ca2Pd4P3", "space_group": "I-4m2", "share_of_atoms": 0.047, "formation_energy_eV_per_atom": -0.978, "structure_is_by_analogy": true}], "energy_above_that_mixture_meV_per_atom": 95}, "structure": {"cell": {"a": 4.095, "c": 9.601}, "sites": [["Ca", "2g", 0, 0.5, 0.2542], ["Pd", "1a", 0, 0, 0], ["Cu", "1b", 0.5, 0.5, 0], ["Cu", "2g", 0, 0.5, 0.6235], ["P", "1c", 0.5, 0.5, 0.5], ["P", "1d", 0, 0, 0.5], ["P", "2g", 0, 0.5, 0.862]], "relaxed_in": "r²SCAN", "before_relaxation": {"source": "a calculated one from the Alexandria database", "space_group": "P-4m2", "cell": {"a": 4.124, "c": 9.662}, "sites": [["Ca", "2g", 0, 0.5, 0.2542], ["Pd", "1a", 0, 0, 0], ["Cu", "1b", 0.5, 0.5, 0], ["Cu", "2g", 0, 0.5, 0.6245], ["P", "1c", 0.5, 0.5, 0.5], ["P", "1d", 0, 0, 0.5], ["P", "2g", 0, 0.5, 0.8627]]}}, "notes_on_the_results": {"notes": ["Through its 8 P, Ca shares faces with 4 Ca and 5 Cu, edges with 4 Ca, 2 Pd and 2 Cu, and corners with 4 Ca, 4 Pd and 8 Cu. Through its 4 P, Pd shares edges with 4 Ca and 4 Cu, and corners with 8 Ca, 4 Pd (Pd–P–Pd 114°) and 4 Cu. Through its 4 P, Cu1 shares edges with 4 Ca and 4 Pd, and corners with 8 Ca and 8 Cu (Cu–P–Cu 114 to 123°). Through its 5 P, Cu2 shares faces with 5 Ca, edges with 4 Cu, and corners with 4 Ca, 2 Pd and 6 Cu (Cu–P–Cu 120 to 123°).", "The formation energy is relative to fcc Ca, fcc Pd (ferromagnetic in r²SCAN, unlike the real metal; the moments lower that metal by about 10 meV per Pd atom), fcc Cu and black P (measured enthalpies usually start from red P or else from white P, which lies higher).", "No lower state came from starting with parallel or opposed spins."]}, "run_times": {"relaxation_and_ground_state": ["The learned potential PET-MAD, first guess at the structure, which DFT may not use (10 atoms): 12 s on 4 vCPUs (AMD EPYC).", "r²SCAN single point, 10 runs: from 7 s (10 atoms, 196 k-points, light settings) to 30 s (20 atoms, 98 k-points, spin-polarised, light settings) on 4 vCPUs (AMD EPYC), summing to 2.5 min.", "r²SCAN single point (20 atoms, 128 k-points, spin-polarised, light settings): 25 s on 16 vCPUs (AMD EPYC).", "r²SCAN relaxation (10 atoms, 256 k-points, 6 steps): 13 s on 16 vCPUs (AMD EPYC).", "r²SCAN single point with band energies (10 atoms, 294 k-points, bands at 148 k-points): 12 s on 16 vCPUs (AMD EPYC).", "Together these used 24 vCPU-minutes."]}}